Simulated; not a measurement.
{"material": "amorphous La₆₁Nb₃₉ oxide", "nominal_atomic_percent": {"La": 21.11, "Nb": 13.49, "O": 65.4}, "how_its_cells_were_made": "The learned potential PET-MAD-S 1.6 cooled 6 melts of about 99 atoms (starting temperature 3700 to 4400 K) at 81 to 97 K/ps, with its pressure corrected to DFT's, to 45% of their starting temperature, and then to 300 K in a few ps. VASP, in r²SCAN+rVV10 without spin, then relaxed each glass's atoms and volume at 0 K. Springs kept the hot anions from pairing. So fast a quench leaves more disorder than a real glass has, and the composition may really crystallise or unmix.", "cell": "Number 6 of 6. One cell's values scatter about the glass's.", "atoms_in_the_cell": {"La": 22, "Nb": 14, "O": 68}, "structure": {"method": "A learned potential's quench, last relaxed in r²SCAN+rVV10 by our DFT code.", "cubic_cell_side_angstrom": 11.633, "positions_angstrom": {"La": [[0.4, 7.14, 11.33], [0.41, 10.98, 4.57], [6.05, 8.62, 10.81], [2.2, 3.64, 5.54], [1.27, 11.33, 11.43], [0.38, 6.82, 6.17], [2.53, 9.03, 7.98], [8.0, 0.23, 4.57], [9.73, 3.95, 10.2], [11.63, 4.93, 2.76], [6.09, 3.62, 3.66], [6.21, 8.38, 3.25], [9.32, 2.08, 1.59], [1.35, 1.04, 7.9], [5.96, 0.18, 1.57], [5.18, 5.96, 6.69], [3.71, 5.47, 0.97], [9.22, 8.98, 6.27], [8.97, 4.92, 5.93], [4.08, 11.07, 5.13], [7.96, 0.33, 9.37], [4.97, 2.99, 10.16]], "Nb": [[9.5, 10.42, 0.72], [7.14, 5.77, 0.58], [3.35, 9.11, 1.31], [10.88, 9.84, 8.99], [1.94, 5.08, 8.75], [2.75, 1.84, 2.32], [1.17, 3.26, 11.48], [2.9, 7.43, 4.07], [6.01, 9.18, 7.32], [4.64, 11.43, 9.36], [10.61, 2.42, 4.86], [8.72, 6.81, 8.87], [10.19, 7.95, 3.21], [5.15, 2.4, 6.8]], "O": [[2.52, 7.36, 2.15], [9.83, 3.58, 3.45], [8.52, 4.95, 8.39], [6.16, 1.65, 5.43], [10.47, 0.27, 0.29], [10.22, 11.5, 8.59], [3.49, 9.26, 3.35], [0.49, 4.58, 10.05], [1.64, 6.0, 4.27], [1.46, 3.47, 7.83], [2.49, 0.7, 3.76], [7.35, 1.92, 2.81], [8.49, 8.53, 3.88], [1.74, 9.07, 0.32], [5.72, 4.85, 11.29], [8.46, 2.12, 10.68], [1.3, 6.92, 8.91], [9.21, 8.81, 8.78], [7.25, 7.65, 7.41], [8.4, 11.28, 1.99], [11.09, 3.46, 0.68], [7.36, 10.4, 6.58], [10.2, 6.36, 4.32], [6.92, 5.22, 5.26], [11.43, 8.59, 4.47], [4.11, 7.62, 0.18], [1.2, 1.62, 1.22], [7.34, 6.71, 10.25], [7.38, 7.56, 1.15], [5.28, 8.84, 5.62], [3.33, 1.13, 9.39], [1.12, 10.56, 9.19], [6.34, 10.2, 9.07], [9.86, 6.75, 7.14], [5.3, 3.93, 7.98], [11.54, 8.97, 7.43], [10.51, 1.08, 3.52], [10.79, 6.88, 1.74], [5.69, 0.61, 10.79], [8.05, 10.25, 11.16], [8.57, 4.62, 0.65], [2.2, 3.45, 3.09], [4.51, 6.59, 4.23], [6.04, 5.46, 2.12], [2.67, 5.6, 7.0], [3.28, 4.81, 9.95], [4.56, 3.83, 5.48], [2.35, 8.16, 5.72], [9.98, 10.93, 5.47], [10.88, 9.42, 10.88], [9.13, 2.36, 5.93], [4.43, 10.62, 7.5], [1.94, 10.87, 6.34], [4.75, 7.96, 8.24], [3.07, 3.03, 0.33], [4.63, 2.05, 2.31], [10.04, 6.45, 10.12], [5.34, 9.53, 1.29], [10.55, 9.52, 2.07], [5.9, 1.36, 8.29], [11.46, 4.17, 5.35], [3.47, 1.66, 6.59], [0.79, 1.94, 10.21], [1.44, 5.18, 0.73], [6.06, 10.76, 3.7], [3.8, 10.04, 10.2], [3.18, 11.11, 1.27], [0.52, 1.62, 5.68]]}}, "density": {"method": "The volume that VASP's r²SCAN+rVV10 gave after the learned potential's quench.", "known_error": "It was 4% from the measured density (root mean square) in 45 oxide glasses and dense films.", "g_per_cm3": 5.74}, "thermal_conductivity": {"method": "Calculated by the harmonic theory of Allen and Feldman, in r²SCAN+rVV10 without spin, by our plane-wave PAW DFT code. That relaxed the cell's atoms again at its volume, to 0.003 eV/Å, and found its force constants by perturbation theory, at 500 eV and Γ. They were interpolated to 4×4×4 wavevectors, with the long-ranged forces of the Born charges. A mode's diffusivity sums its couplings to the others by the heat flux, and we gave that sum's delta function a Gaussian's standard deviation of 0.89 meV, which is four spacings of the lower half of the modes. The modes have Bose–Einstein statistics, and the structure is frozen at every temperature. Anharmonicity, the long free paths of sound waves, any electrons' heat and a film's interfaces are left out.", "known_error": "It usually reads low, and it failed its check on films. For about 55 bulk oxide glasses at room temperature, it gave a median 0.8 of the measured value, and 0.65 to 1.1 for eight in ten. About a quarter of those were measured as diffusivities, which we multiplied by our own heat capacities. For 19 oxide and nitride films the median was 0.8 too, but that range was 0.5 to 1.6, and it predicted the changes between one laboratory's films no better than assuming none. In–Zn and In–Ga–Zn oxides read 0.45 to 0.75, and no oxide of Hf or Zr could be checked. Other temperatures are nearly unchecked, and the cold values can be much lower still, as Si₃N₄'s was at 100 K.", "at_300_k_w_per_m_k": 0.726, "along_x_y_and_z_at_300_k_w_per_m_k": [0.72, 0.711, 0.748], "by_temperature_w_per_m_k": {"100 K": 0.399, "150 K": 0.529, "200 K": 0.619, "250 K": 0.682, "300 K": 0.726, "400 K": 0.781, "500 K": 0.811, "600 K": 0.829}}, "dielectric_response": {"method": "Perturbation theory in r²SCAN+rVV10 by our DFT code, on a shifted 2×2×2 mesh, with the ions' part from the harmonic modes at Γ. One soft mode can dominate that part in a cell.", "known_error": "These weren't themselves checked against measurements. In 356 oxide cells both constants were a median 2% above those of a method in VASP, whose static constant erred by about 25% against measured oxides. That one was 1.6 to 1.8 times too high for five of nine films with much La or Zr, and only 0.4 to 0.6 of the four highest measured constants, those of Nb₂O₅, SrTa₂O₆, LaLuO₃ and a bismuth borate.", "electronic_dielectric_constant": 4.36, "static_dielectric_constant": 23.3, "mean_born_charges_e": {"La": 4.3, "Nb": 5.41, "O": -2.51}}, "run_times": ["r²SCAN+rVV10 relaxation, perturbation theory with a field and Allen–Feldman sums in our DFT code (104 atoms): 747 s on 16 vCPUs (AMD EPYC)."]}